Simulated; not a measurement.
{"formula": "Li3NdBi2", "space_group": "P-3m1", "property": "optical response and colour of a metal", "method": {"name": "r²SCAN", "program": "our DFT code", "known_error": "In our tests on 21 metals, its reflectance near 633 nm missed the measured one by 4 percentage points in the median, but by 19 to 28 in copper, TiN and AuAl₂, and in an earlier test by 38 in VN."}, "notes": ["The spectrum is that of independent particles, without local fields or spin–orbit coupling. The free electrons' damping isn't calculated, but taken as 0.1 eV. The transitions between bands are smeared by 0.1 eV, and their lifetimes, which would smooth peaks and dips, are left out.", "A reflectance is a flat surface's at normal incidence, and the colour is that of its mirror reflection in daylight. They and ε are means over polarisations. The film is free-standing and has that mean ε, and the sunlight is AM1.5G. The sphere is far smaller than the wavelength, and a value for a range is a mean over photon energy. The dip is the lowest clear local minimum from 390 to 750 nm, and its place is only rough.", "The 4f electrons of Nd are held in the core, so every transition from or to them is missing.", "The remaining notes are on the crystal's structure and ground state.", "Nd is calculated as trivalent, with its 4f electrons held in the core, so their moment and levels are left out. Its PAW file is pslibrary's, regenerated with an added f projector that was set by agreement with VASP.", "The ground state's values with spin–orbit coupling are our DFT code's without it, plus the changes that VASP finds in r²SCAN, since our DFT code can't add it with our PAW files that hold 4f electrons in the core."], "caution": "Some of these results are doubtful; see the notes after them.", "structure": {"cell": {"a": 4.688, "c": 7.48}, "sites": [["Li", "1a", 0, 0, 0], ["Li", "2d", "1/3", "2/3", 0.146], ["Nd", "1b", 0, 0, 0.5], ["Bi", "2d", "1/3", "2/3", 0.7537]], "relaxed_in": "r²SCAN", "starting_structure": "a measured one from the Crystallography Open Database"}, "values": {"unscreened_plasma_energy_of_free_electrons_eV": null, "polarisation_of_plasmon_and_onset": "none, as they are those of the mean ε", "lowest_plasmon_eV": null, "interband_onset_eV": 0.9, "reflectance_percent": {"450 nm": 44, "550 nm": 39, "633 nm": 44, "650 nm": 45}, "permittivity_at_633_nm": {"ε1": 8.3, "ε2": 15}, "dip_in_reflectance": {"wavelength_nm": 540, "reflectance_percent": 39}, "interband_ε2": {"0.5 eV": 0.26, "0.75 eV": 0.07, "1 eV": 4.5, "1.25 eV": 9.5, "1.5 eV": 18, "2 eV": 14, "3 eV": 14, "5 eV": 9.4}, "colour_CIELAB": {"L*": 70, "a*": 5, "b*": -3, "C*": 5}, "sunlight_absorbed_by_an_opaque_piece_percent": 56, "daylight_through_a_10_nm_film_percent": 33, "width_of_hyperbolic_range_eV": 0.0, "absorption_of_a_small_sphere_in_water_um2_per_um3": {"400 to 700 nm": 11, "700 to 1350 nm": 2.6}, "mean_interband_ε2_from_800_to_2500_nm": 6.2}, "ground_state": {"method": "r²SCAN", "program": "our DFT code", "energy_above_hull_meV_per_atom": 0, "magnetic_order_without_4f_moments": "none"}, "notes_on_the_results": {"notes": ["In this method it is a semimetal, whose few free carriers depend on how the Fermi level is smeared. Their plasma energy comes out about 0.6 eV (0.5 across c and 0.8 along c), which is too rough to count as a value, and the plasmon gets none either.", "Up to 8 eV, the mean ε₂ of the transitions between bands has local peaks of 18 at 1.6 eV and 15 at 2.7 eV. It first reaches 1 at 0.90 eV.", "At 633 nm, depending on the polarisation, it reflects 47% across c and 39% along c, a contrast of 8 points.", "The absorption of a small sphere of it in water has no strong, clear peak between 0.5 and 5 eV, but rises to 57 μm² per μm³ by 5 eV. The sphere's plasmon needs ε₁ near −3.5 and a small ε₂.", "From 3.85 eV to 4.46 eV, ε₁ is negative for one polarisation and positive for another. But to count as hyperbolic it has to be larger in size than ε₂ in both, and no such range is 0.05 eV wide. Within that stretch it comes nearest at 4.31 eV, where ε is 2.3 + 12i across c and −2.7 + 14i along c.", "The remaining notes are on the crystal's structure and ground state.", "The ground state's bands, in r²SCAN, touch or overlap only slightly, and that functional can close a real gap.", "Spin–orbit coupling takes the ground state's density of states at the Fermi level from 0.03 to 0.09 per eV per atom."]}, "run_times": {"this_property": ["Our DFT code, r²SCAN single point with independent-particle optics (6 atoms, 450 k-points, 46 empty bands): 4.2 min on 4 vCPUs (AMD EPYC)."]}}